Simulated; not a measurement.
{"formula": "Ag3HfF8", "space_group": "Pm-3m", "property": "orbital make-up of the electronic states", "method": {"name": "r²SCAN, with Löwdin's projections of the states", "program": "our DFT code", "known_error": "In our tests on 61 crystals, our DFT code and VASP agreed within 0.05 eV on a centre and 1 point on a share nine times in ten, but another choice of orbitals often changes a share by 10 to 60% of itself, and typically moves a centre by 0.1 eV, or by 0.3 for an early metal's d and 0.7 for a metal's p."}, "notes": ["Our DFT code projects the states on free atoms' orbitals, made orthogonal by Löwdin's method, and our own script averages over energy, so counts and shares are approximate.", "A shell's centre is the mean energy of the middle 80% of its filled states, over all its element's atoms, and its marks are the means around their 10% and 90% points. Its count includes its share of the bonds, so a formally empty shell has one too.", "What a shell has below the lowest energy that is counted, as in the 2s bands of N, O and F, is left out, so its count can be short.", "Energies are from the Fermi level, and states are counted down to −12 eV. A shell may have gaps between its marks, so its centre is a mean and needn't be a level. Weight in a distant band can pull a mark far out, and the centre too.", "Densities of states are of both spins, and are converged to about 5%, except beside narrow peaks and in dips. Those at the Fermi level are averaged over about 0.1 eV, so beside a steep edge they take in its tail.", "The rest of the states lies in shells that aren't named, such as most elements' outer s, or in no orbital, as between the atoms. Most metals' empty p shells aren't projected on, so their neighbours' counts and shares take in part of that weight.", "These states are calculated without spin–orbit coupling, which would split Hf 5d.", "The remaining notes are on the crystal's structure and ground state.", "Without a U, r²SCAN can turn an insulating oxide or halide with moments into a metal.", "r²SCAN can give a metal moments that are too large, or that the real one lacks, and can choose the wrong order."], "caution": "The crystal's structure or ground state is in some doubt; see the notes after the results.", "structure": {"cell": {"a": 5.439}, "sites": [["Ag", "3c", 0, 0.5, 0.5], ["Hf", "1a", 0, 0, 0], ["F", "8g", 0.2258, 0.2258, 0.2258]], "relaxed_in": "r²SCAN", "starting_structure": "a calculated one from the Alexandria database"}, "values": {"filled_shells": {"Ag 4d": {"electrons_per_atom": 9.7, "centre_eV": -1.12, "lower_mark_eV": -3.4, "upper_mark_eV": -0.3}, "Hf 5d": {"electrons_per_atom": 1.4, "centre_eV": -5.04, "lower_mark_eV": -5.5, "upper_mark_eV": -2.4}, "F 2p": {"electrons_per_atom": 5.6, "centre_eV": -3.84, "lower_mark_eV": -5.3, "upper_mark_eV": -1.7}}, "states_at_the_fermi_level_per_eV_per_atom": 0.7, "mean_states_per_eV_per_atom_in_ranges_from_the_fermi_level": {"−1.5 to 0 eV": 1.61, "−0.3 to 0 eV": 0.99, "0 to 0.3 eV": 0.28, "0 to 1.5 eV": 0.056}, "shares_at_the_fermi_level_percent": {"Ag 4d": 75, "F 2p": 24, "Hf 5d": 1, "the rest": 1}, "states_at_the_fermi_level_per_eV_per_atom_of_its_element": {"Ag 4d": 2.1, "Hf 5d": 0.042, "F 2p": 0.25}}, "ground_state": {"method": "r²SCAN", "program": "our DFT code", "energy_above_hull_meV_per_atom": 63, "magnetic_order": "ferromagnetic"}, "notes_on_the_results": {"notes": ["Within 1.5 eV of the Fermi level the density of states, per eV and atom and averaged over about 0.1 eV, is highest (2.86) at −1.30 eV. It stays above half of that from −1.43 to −1.07 eV. Within 1.5 eV of the Fermi level it is lowest (0.000) at the upper end of that range.", "The remaining notes are on the crystal's structure and ground state.", "The Ag ions lie on a symmetry axis and, by a rough count from the net moment, may have their d level partly filled. Uniform strains that split it led to no clearly lower state, but no run started from a Jahn–Teller distortion that alternates from ion to ion. So r²SCAN could have missed a gap that needs such a distortion, or an order of the orbitals or charges.", "The ground state's Fermi level lies about 0.1 eV below a gap of about 3.1 eV, with 1 hole between them for every 12 atoms."]}, "run_times": {"this_property": ["Our DFT code, r²SCAN single point with density of states (12 atoms, 7×7×7 k-mesh, 12×12×12 k-mesh for the density of states, spin-polarised): 17 s on 16 vCPUs (AMD EPYC)."]}}